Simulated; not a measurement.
{"formula": "Cs3Tb2Br9", "space_group": "R-3c", "property": "orbital make-up of the electronic states", "method": {"name": "r²SCAN+rVV10, with Löwdin's projections of the states", "program": "our DFT code", "known_error": "In our tests on 61 crystals, our DFT code and VASP agreed within 0.05 eV on a centre and 1 point on a share nine times in ten, but another choice of orbitals often changes a share by 10 to 60% of itself, and typically moves a centre by 0.1 eV, or by 0.3 for an early metal's d and 0.7 for a metal's p."}, "notes": ["Our DFT code projects the states on free atoms' orbitals, made orthogonal by Löwdin's method, and our own script averages over energy, so counts and shares are approximate.", "A shell's centre is the mean energy of the middle 80% of its filled states, over all its element's atoms, and its marks are the means around their 10% and 90% points. Its count includes its share of the bonds, so a formally empty shell has one too.", "Energies are from the valence-band top, and states are counted down to −17 eV. A shell may have gaps between its marks, so its centre is a mean and needn't be a level. Weight in a distant band can pull a mark far out, and the centre too.", "The shares of the highest filled and the lowest empty state are means over any states that are degenerate with them. Those within 0.3 eV can differ, since a flatter band nearby can outweigh that state.", "The rest of the states lies in shells that aren't named, such as most elements' outer s, or in no orbital, as between the atoms. Most metals' empty p shells aren't projected on, so their neighbours' counts and shares take in part of that weight.", "The empty d shell of Cs isn't projected on, so the other atoms' shares take in part of that weight.", "The d shell of Tb is wide enough to take in part of the neighbours' states, so its weight in the filled states can be too high.", "These states are calculated without spin–orbit coupling, which would split Br 4p and Cs 5p.", "The remaining notes are on the crystal's structure and ground state.", "Tb is calculated as trivalent, with its 4f electrons held in the core, so their moment and levels are left out. Its PAW file is pslibrary's, regenerated with an added f projector that was set by agreement with VASP.", "The gap in r²SCAN+rVV10 is usually too narrow, but the 4f levels that are left out, above all Pr's and Tb's, can really lie inside a wide gap, and make the real one narrower still."], "values": {"filled_shells": {"Cs 5p": {"electrons_per_atom": 6.0, "centre_eV": -6.54, "lower_mark_eV": -6.6, "upper_mark_eV": -6.5}, "Tb 5d": {"electrons_per_atom": 1.8, "centre_eV": null, "lower_mark_eV": null, "upper_mark_eV": -0.8}, "Br 4p": {"electrons_per_atom": 5.5, "centre_eV": -1.16, "lower_mark_eV": -2.3, "upper_mark_eV": -0.3}}, "shares_within_0.3_eV_of_the_valence_band_top_percent": {"Br 4p": 97, "Tb 5d": 1, "the rest": 1}, "shares_within_0.3_eV_of_the_conduction_band_bottom_percent": {"Tb 5d": 77, "Br 4p": 15, "the rest": 8}, "shares_of_the_highest_filled_state_percent": {"Br 4p": 100}, "shares_of_the_lowest_empty_state_percent": {"Tb 5d": 75, "Br 4p": 16, "the rest": 9}}, "structure": {"cell": {"a": 13.544, "c": 19.119}, "sites": [["Cs", "18e", 0.3375, 0, 0.25], ["Tb", "12c", 0, 0, 0.1485], ["Br", "18e", 0.8408, 0, 0.25], ["Br", "36f", 0.0067, 0.1812, 0.416]], "relaxed_in": "r²SCAN+rVV10", "starting_structure": "a measured one from the Crystallography Open Database"}, "ground_state": {"method": "r²SCAN+rVV10", "program": "our DFT code", "energy_above_hull_meV_per_atom": 0, "magnetic_order_without_4f_moments": "none"}, "notes_on_the_results": {"notes": ["Part of Tb 5d lies far down, among the s bands, which pull its lower mark down to −12.9 eV, and can pull its centre too, which comes out at −2.78 eV, so neither is given as a value.", "The highest energy at which Cs 5p holds most of the states is −6.48 eV, and the next band begins 3.40 eV above that."]}, "run_times": {"this_property": ["Our DFT code, r²SCAN+rVV10 single point with density of states (28 atoms, 3×3×3 k-mesh, 6×6×6 k-mesh for the density of states): 61 s on 16 vCPUs (AMD EPYC)."]}}